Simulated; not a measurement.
{"formula": "NaMnRhSe3", "space_group": "Cmcm", "property": "magnetic ground state among collinear orders", "method": {"name": "r²SCAN", "program": "dft", "known_error": "On metals of V to Ni other than oxides and halides in our tests, it told rightly whether a magnet has a net moment or is an antiferromagnet in 82 of 96, made strong magnets' net moments 14% too large on average, and gave moments to 13 of 22 that have no magnetic order. Its competing phases and elements may have used any of our builds. Put on one zero, their energies agreed within 0.13 meV per atom in nine of ten, but about one magnetic run in fifty ended in another state."}, "notes": ["The moments are spins alone, and a site's is that within a sphere whose radius is about 0.4 of its atom's shortest bond.", "Plain r²SCAN's moments in the antiferromagnetic metals that we tested were about right where the measured ones are large, but 1 to 2 μB too high where those are about 2 μB or less. Plain r²SCAN also gives moments, small or large, to many metals that have no magnetic order."], "caution": "Some of these results are doubtful; see the notes after them.", "structure": {"cell": {"a": 3.829, "b": 13.432, "c": 9.687}, "sites": [["Na", "4c", 0, 0.245, 0.25], ["Mn", "4c", 0, 0.5309, 0.25], ["Rh", "4a", 0, 0, 0], ["Se", "4c", 0, 0.9198, 0.25], ["Se", "8f", 0, 0.3742, 0.5364]], "relaxed_in": "r²SCAN", "starting_structure": "a calculated one from the Open Quantum Materials Database"}, "values": {"magnetic_order": "antiferromagnetic", "kind_of_order_is_decided_in_this_method": true, "net_moment_μB_per_formula_unit": 0.0, "site_moments_μB": {"Mn": [3.85, -3.85]}, "list_of_orders": [{"order": "the ground state's order (spins opposed in all of the Mn–Mn pairs at 3.77 Å, all at 5.00 Å and half at 7.05 Å)", "energy_meV_per_magnetic_atom": -86}, {"order": "spins opposed in all of the Mn–Mn pairs at 3.77 Å, half at 5.00 Å and half at 7.05 Å", "energy_meV_per_magnetic_atom": -77}, {"order": "spins opposed in all of the Mn–Mn pairs at 3.77 Å, none at 5.00 Å and half at 7.05 Å", "energy_meV_per_magnetic_atom": -51}, {"order": "parallel spins", "energy_meV_per_magnetic_atom": 0}]}, "ground_state": {"method": "r²SCAN", "program": "dft", "energy_above_hull_meV_per_atom": 95}, "notes_on_the_results": {"notes": ["By their coarse meshes of k-points, the list's energies can be several meV off.", "Spins are opposed in all of the Mn–Mn pairs at 3.83 Å and in all at 4.91 Å. The spins form alternating (112) layers, 2.9 Å apart.", "This is the lowest state found from nine collinear starts. The list's distances and energies, per Mn, are from rougher runs with fewer k-points, on the structure relaxed from parallel spins. With the two compared states relaxed and with the full k-points, this state lies 111 meV per Mn below parallel spins. The list leaves out further states, from +1.6 up.", "The ground state's bands, in r²SCAN, touch or overlap only slightly, and that functional can close a real gap."]}}